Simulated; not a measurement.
{"formula": "CrTiSbO6", "space_group": "P4_2nm", "property": "phonon spectrum", "method": {"name": "harmonic phonons by finite displacements in r²SCAN+U", "program": "The DFT code for the forces and phonopy 4.13 for the interpolation, with our own scripts for the force constants and sums", "known_error": "In our tests of r²SCAN on magnetic insulators, mostly with a U, the highest optical frequency at Γ, without any longitudinal shift, was typically 1% from the measured one and at worst 35% (17 crystals), and the entropy, which lacks the spins' part, up to 22% too low (4)."}, "notes": ["The force constants are from frozen waves at 6 distinct wavevectors, on a superlattice that is at least 9 Å across.", "The LO–TO splitting is from Born charges and ε∞ found by perturbation theory with PBEsol+U, on the crystal as relaxed in PBEsol+U, with a U of 2.8 eV on Cr, so the longitudinal modes and the highest frequency are less sure than the rest.", "On a superlattice under 10 Å across the displacements may be off by 5% or more, since it has few of the long waves on which they rest.", "The sums over the modes are given whether or not the crystal survives to each temperature, and leave out anharmonicity, thermal expansion and the spins' part.", "An instability between the calculated wavevectors could be missed, as could a weak one to a uniform strain.", "The Debye temperature is that of a Debye spectrum with the same mean frequency, and can lie far from the usual one, which rests on the sound waves.", "The dispersion's lines are in the reciprocal axes of the conventional cell, and run from Γ up to the wave that doubles the primitive cell. A point with * is interpolated, which is least sure for the lowest branches, and can make a real mode imaginary. At ζ = 0 the longitudinal modes have their shift for that direction. On a superlattice under 10 Å across, a low mode with * can be off by half or more, as one was in our test of HfVGe.", "The values leave out spin–orbit coupling.", "The remaining notes are on the crystal's structure and ground state.", "In our tests on oxides, the gap in r²SCAN with a U missed measured ones by 0.5 eV on average, and was about as often too wide as too narrow.", "r²SCAN+U can choose the wrong magnetic order, or give one to a crystal that really has none."], "values": {"has_imaginary_modes": false, "highest_frequency_cm-1": 798, "optical_frequencies_at_gamma_cm-1": [114, 114, 138, 189, 189, 190, 231, 258, 259, 259, 275, 275, 295, 295, 299, 310, 310, 333, 333, 342, 348, 355, 364, 364, 368, 387, 417, 443, 443, 444, 480, 480, 517, 519, 519, 548, 548, 552, 576, 576, 585, 616, 629, 629, 639, 643, 699, 718, 726, 765, 798], "frequencies_at_zone_boundary_cm-1": {"Z": [75, 75, 84, 84, 160, 160, 173, 173, 189, 189, 242, 242, 274, 274, 288, 288, 298, 298, 311, 311, 315, 315, 338, 338, 360, 360, 398, 398, 407, 407, 452, 452, 471, 471, 516, 516, 533, 533, 546, 546, 580, 580, 603, 603, 628, 628, 638, 638, 705, 705, 732, 732, 787, 787], "M": [106, 106, 120, 120, 148, 148, 182, 182, 217, 217, 245, 245, 276, 276, 278, 278, 297, 297, 303, 303, 331, 331, 346, 346, 354, 354, 378, 378, 413, 413, 457, 457, 474, 474, 498, 498, 523, 523, 541, 541, 548, 548, 557, 557, 578, 578, 632, 632, 720, 720, 750, 750, 777, 777], "A": [108, 108, 122, 122, 165, 165, 192, 200, 240, 240, 261, 261, 264, 268, 273, 280, 280, 283, 290, 290, 291, 295, 303, 307, 384, 384, 408, 412, 415, 415, 464, 464, 466, 496, 496, 505, 510, 514, 532, 532, 547, 550, 553, 553, 586, 586, 630, 630, 711, 725, 754, 756, 767, 779], "X": [134, 134, 165, 165, 174, 174, 192, 192, 205, 205, 215, 215, 257, 257, 267, 267, 283, 283, 318, 318, 332, 332, 338, 338, 361, 361, 395, 395, 412, 412, 460, 460, 474, 474, 500, 500, 524, 524, 541, 541, 557, 557, 607, 607, 641, 641, 660, 660, 689, 689, 731, 731, 794, 794], "R": [140, 140, 160, 160, 182, 182, 188, 188, 207, 207, 227, 227, 261, 261, 282, 282, 293, 293, 301, 301, 309, 309, 318, 318, 368, 368, 384, 384, 416, 416, 464, 464, 481, 481, 512, 512, 522, 522, 538, 538, 558, 558, 607, 607, 642, 642, 655, 655, 676, 676, 761, 761, 775, 775]}, "dispersion_cm-1": {"(ζ, 0, 0)": {"ζ = 0": [0, 0, 0, 114, 114, 138, 189, 189, 190, 231, 258, 259, 263, 275, 289, 295, 299, 305, 310, 325, 333, 342, 346, 348, 355, 364, 368, 387, 410, 417, 443, 444, 449, 480, 486, 517, 519, 544, 548, 552, 552, 576, 585, 591, 616, 629, 639, 643, 699, 718, 726, 765, 775, 798], "ζ = 1/4*": [80, 109, 124, 127, 136, 166, 172, 195, 196, 224, 240, 245, 255, 259, 270, 282, 302, 305, 315, 321, 329, 335, 336, 347, 368, 369, 373, 395, 408, 412, 447, 458, 462, 478, 490, 510, 523, 535, 542, 545, 550, 568, 599, 602, 610, 641, 647, 661, 703, 708, 710, 756, 784, 797], "ζ = 1/2": [134, 134, 165, 165, 174, 174, 192, 192, 205, 205, 215, 215, 257, 257, 267, 267, 283, 283, 318, 318, 332, 332, 338, 338, 361, 361, 395, 395, 412, 412, 460, 460, 474, 474, 500, 500, 524, 524, 541, 541, 557, 557, 607, 607, 641, 641, 660, 660, 689, 689, 731, 731, 794, 794]}, "(ζ, ζ, 0)": {"ζ = 0": [0, 0, 0, 114, 114, 138, 189, 189, 190, 231, 258, 259, 263, 275, 289, 295, 299, 305, 310, 325, 333, 342, 346, 348, 355, 364, 368, 387, 410, 417, 443, 444, 449, 480, 486, 517, 519, 544, 548, 552, 552, 576, 585, 591, 616, 629, 639, 643, 699, 718, 726, 765, 775, 798], "ζ = 1/4*": [83, 104, 117, 154, 166, 176, 184, 197, 200, 217, 227, 230, 252, 275, 278, 289, 299, 301, 303, 308, 317, 322, 344, 360, 365, 366, 371, 395, 406, 415, 452, 457, 464, 481, 491, 506, 523, 534, 534, 536, 557, 568, 580, 584, 621, 629, 640, 657, 681, 716, 728, 756, 787, 793], "ζ = 1/2": [106, 106, 120, 120, 148, 148, 182, 182, 217, 217, 245, 245, 276, 276, 278, 278, 297, 297, 303, 303, 331, 331, 346, 346, 354, 354, 378, 378, 413, 413, 457, 457, 474, 474, 498, 498, 523, 523, 541, 541, 548, 548, 557, 557, 578, 578, 632, 632, 720, 720, 750, 750, 777, 777]}, "(0, 0, ζ)": {"ζ = 0": [0, 0, 0, 114, 114, 138, 189, 189, 190, 231, 258, 259, 259, 275, 275, 295, 295, 299, 310, 310, 333, 333, 342, 348, 355, 364, 364, 387, 391, 417, 443, 443, 480, 480, 517, 519, 519, 548, 548, 552, 576, 576, 582, 616, 629, 629, 639, 643, 699, 711, 719, 726, 769, 798], "ζ = 1/4*": [42, 42, 83, 105, 105, 148, 188, 188, 198, 206, 248, 248, 265, 283, 285, 285, 296, 296, 310, 310, 318, 335, 335, 341, 362, 362, 372, 395, 401, 414, 447, 447, 477, 477, 517, 517, 522, 545, 547, 547, 578, 578, 590, 612, 628, 628, 637, 641, 701, 710, 724, 730, 775, 795], "ζ = 1/2": [75, 75, 84, 84, 160, 160, 173, 173, 189, 189, 242, 242, 274, 274, 288, 288, 298, 298, 311, 311, 315, 315, 338, 338, 360, 360, 398, 398, 407, 407, 452, 452, 471, 471, 516, 516, 533, 533, 546, 546, 580, 580, 603, 603, 628, 628, 638, 638, 705, 705, 732, 732, 787, 787]}}, "density_of_states": {"bin_width_cm-1": 40, "percent_of_modes": [0, 0, 3, 5, 7, 6, 6, 12, 7, 5, 4, 7, 5, 9, 4, 5, 3, 3, 4, 4]}, "mean_frequency_cm-1": 413, "mean_frequency_by_element_cm-1": {"Cr": 315, "Ti": 304, "Sb": 237, "O": 477}, "debye_temperature_of_the_mean_frequency_K": 793, "widest_gap_cm-1": 10, "branch_groups": [{"branches": 30, "range_cm-1": [0, 433], "kinetic_energy_percent": {"O": 47, "Sb": 18, "Ti": 18, "Cr": 17}}, {"branches": 24, "range_cm-1": [443, 798], "kinetic_energy_percent": {"O": 92}}], "zero_point_energy_meV_per_atom": 76.8, "vibrational_free_energy_meV_per_atom": {"50 K": 77, "100 K": 76, "200 K": 70, "298 K": 58, "600 K": -13, "1000 K": -162}, "vibrational_entropy_J_per_K_mol_atoms": {"50 K": 0.4, "100 K": 2.5, "200 K": 8.8, "298 K": 15.0, "600 K": 29.5, "1000 K": 41.5}, "isochoric_heat_capacity_J_per_K_mol_atoms": {"50 K": 1.3, "100 K": 5.4, "200 K": 13.2, "298 K": 17.8, "600 K": 22.7, "1000 K": 24.1}, "isochoric_specific_heat_at_298_K_J_per_g_K": 0.505, "mean_on_site_force_constant_N_per_m": {"Cr": 350, "Ti": 314, "Sb": 560, "O": 244}, "rms_displacement_along_one_axis_at_298_K_Å": {"Cr": 0.053, "Ti": 0.059, "Sb": 0.05, "O": 0.069}, "rms_displacement_along_one_axis_at_0_K_Å": {"Cr": 0.035, "Ti": 0.038, "Sb": 0.028, "O": 0.052}, "rms_displacement_by_axis_at_298_K_Å": {"Cr": {"c": 0.049, "perpendicular to c": 0.055}, "Ti": {"c": 0.053, "perpendicular to c": 0.062}, "Sb": {"c": 0.046, "perpendicular to c": 0.052}, "O": {"c": 0.061, "perpendicular to c": 0.072}}}, "structure": {"cell": {"a": 4.607, "c": 9.083}, "sites": [["Cr", "2a", 0, 0, 0], ["Ti", "2a", 0, 0, 0.3299], ["Sb", "2a", 0, 0, 0.6663], ["O", "4c", 0.1941, 0.1941, 0.4986], ["O", "4c", 0.1945, 0.1945, 0.1693], ["O", "4c", 0.1961, 0.1961, 0.8324]], "relaxed_in": "r²SCAN+U (U = 1 eV on Cr and 1.4 eV on Ti)", "starting_structure": "a calculated one from the Materials Project"}, "ground_state": {"method": "r²SCAN+U", "program": "dft", "energy_above_hull_meV_per_atom": 2, "magnetic_order": "antiferromagnetic"}, "notes_on_the_results": {"notes": ["The optical frequencies at Γ are without the shift of the longitudinal modes, which takes none above the highest.", "The zone's boundary is listed only where a wave doubles the cell. The softest mode there has 47% of its kinetic energy on Sb, 22% on O, 21% on Ti and 11% on Cr, and moves the atoms mostly perpendicular to c.", "The forces are those of its calculated antiferromagnetic order at 0 K."]}, "run_times": {"this_property": ["r²SCAN+U single point, 74 runs (spin-polarised): from 28 s (36 atoms, 64 k-points) to 2.6 min (72 atoms, 32 k-points) on 16 vCPUs, summing to 2.0 h.", "PBEsol+U single point (36 atoms, 32 k-points, spin-polarised): 33 s on 4 vCPUs (AMD EPYC).", "PBEsol+U single point (36 atoms, 100 k-points, spin-polarised): 17 s on 16 vCPUs (AMD EPYC).", "PBEsol+U relaxation (36 atoms, 32 k-points, spin-polarised, 6 steps): 18 s on 16 vCPUs (AMD EPYC).", "PBEsol+U single point with band energies, 2 runs (36 atoms, 100 k-points, spin-polarised): 29 s (bands at 10 k-points) and 42 s (bands at 40 k-points) on 16 vCPUs (AMD EPYC).", "PBEsol+U DFPT permittivity and Born charges with their ground state (36 atoms, 36 k-points, further k-points of its own for the field's response, spin-polarised): 78 s on 16 vCPUs (AMD EPYC).", "phonopy, phonon spectrum and thermal properties from given force constants (18 atoms): 4 s on 4 vCPUs (Intel Xeon).", "phonopy, phonon density of states from given force constants (18 atoms): 2 s on 4 vCPUs (Intel Xeon).", "phonopy, phonon dispersion from given force constants (18 atoms): 2 s on 4 vCPUs (Intel Xeon).", "Together these used 32 vCPU-hours."]}}